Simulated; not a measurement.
{"formula": "Sc2IrCu", "space_group": "P4/mmm", "property": "electric field gradients and quadrupole couplings", "method": {"name": "r²SCAN", "program": "dft", "known_error": "These runs use's own PAW data, which differ from the ground state's."}, "notes": ["The gradients are for atoms at rest. Vzz is the tensor's principal value of largest size. A coupling is the size of eQVzz/h, for the isotope's tabulated quadrupole moment Q (Stone, IAEA, INDC(NDS)-0833, 2021).", "Spin–orbit coupling is left out, which can move the gradients at and beside Ir. In our tests it moved some heavy elements' by next to nothing, and Bi's in Bi₂Se₃ by over half."], "caution": "Some of these results are doubtful; see the notes after them.", "values": {"sites": {"Sc": {"Vzz_1e21_V_per_m2": -0.72, "asymmetry": 0.0, "isotope": "45Sc", "quadrupole_coupling_size_MHz": 3.82, "highest_NQR_line_MHz": 0.819}, "Ir": {"Vzz_1e21_V_per_m2": 3.14, "asymmetry": 0.0, "Vzz_axis": "along c", "isotope": "191Ir", "quadrupole_coupling_size_MHz": 62.0, "highest_NQR_line_MHz": 31.0}, "Cu": {"Vzz_1e21_V_per_m2": 1.12, "asymmetry": 0.0, "isotope": "63Cu", "quadrupole_coupling_size_MHz": 5.93, "highest_NQR_line_MHz": 2.97}}}, "structure": {"cell": {"a": 3.188, "c": 6.605}, "sites": [["Sc", "2g", 0, 0, 0.2475], ["Ir", "1c", 0.5, 0.5, 0], ["Cu", "1d", 0.5, 0.5, 0.5]], "relaxed_in": "r²SCAN", "starting_structure": "a calculated one from the Open Quantum Materials Database"}, "ground_state": {"method": "r²SCAN", "program": "dft", "energy_above_hull_meV_per_atom": 35, "magnetic_order": "none"}, "notes_on_the_results": {"notes": ["By Löwdin's projections in the DFT code, Ir's d orbitals hold 8.13 electrons, and dxy + dx²−y² − (dxz + dyz)/2 − dz² is −0.07, with z along the axis of Vzz. These counts move charge from anions to cations, so they compare only between sites with like neighbours, and to about 0.03 electron. A positive imbalance makes Vzz more positive, but uneven p orbitals, which aren't counted, often outweigh it.", "The gradient at Ir is less sure than the known error says.", "At Sc and Cu, a coarser mesh of k-points may change the gradient by up to a quarter, or by 0.04 × 10²¹ V/m² where it is small.", "The remaining notes are on the crystal's structure and ground state.", "The crystal lies 35 meV per atom above another structure of this formula, one from the Materials Project in space group Fm-3m."]}, "run_times": {"this_property": ["r²SCAN single point with electric field gradients (4 atoms, 14,872 k-points): 1.9 min on 4 vCPUs (Intel Xeon).", "r²SCAN single point with electric field gradients on a coarser k-mesh as a check (4 atoms, 5,776 k-points): 30 s on 4 vCPUs (Intel Xeon).", "r²SCAN single point (4 atoms, 3,150 k-points): 31 s on 4 vCPUs (Intel Xeon).", "Together these used 12 vCPU-minutes."]}}